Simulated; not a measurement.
{"formula": "Tl3Sr2PaTe6", "space_group": "C2/m", "property": "orbital make-up of the electronic states", "method": {"name": "r²SCAN+rVV10, with Löwdin's projections of the states", "program": "our DFT code", "known_error": "In our tests on 61 crystals, our DFT code and VASP agreed within 0.05 eV on a centre and 1 point on a share nine times in ten, but another choice of orbitals often changes a share by 10 to 60% of itself, and typically moves a centre by 0.1 eV, or by 0.3 for an early metal's d and 0.7 for a metal's p."}, "notes": ["Our DFT code projects the states on free atoms' orbitals, made orthogonal by Löwdin's method, and our own script averages over energy, so counts and shares are approximate.", "A shell's centre is the mean energy of the middle 80% of its filled states, over all its element's atoms, and its marks are the means around their 10% and 90% points. Its count includes its share of the bonds, so a formally empty shell has one too.", "In reality the 5f states of Pa are much changed by spin–orbit coupling and by correlation, which are left out, so their figures are only a rough guide.", "The shares of the highest filled and the lowest empty state are means over any states that are degenerate with them. Those within 0.3 eV can differ, since a flatter band nearby can outweigh that state.", "The rest of the states lies in shells that aren't named, such as most elements' outer s, or in no orbital, as between the atoms. Most metals' empty p shells aren't projected on, so their neighbours' counts and shares take in part of that weight.", "The empty d shell of Sr is projected on for the shares, and not for the counts.", "The d shells of Sr and Pa are wide enough to take in part of the neighbours' states, so their weight in the filled states can be too high.", "These states are calculated without spin–orbit coupling, which would split Te 5p and Tl 6p.", "The remaining notes are on the crystal's structure and ground state.", "Few compounds of Pa have been made, so a missing competing phase is likelier than usual.", "Without spin–orbit coupling, a narrow gap in r²SCAN+rVV10 of a compound of Sb, Te, Hg or Tl can be too wide as well as too narrow.", "With spin–orbit coupling a gap in r²SCAN+rVV10 is usually too narrow, so it needn't be nearer the real one than the gap without."], "values": {"filled_shells": {"Tl 6s": {"electrons_per_atom": 1.9, "centre_eV": -4.63, "lower_mark_eV": -5.6, "upper_mark_eV": -0.9}, "Tl 6p": {"electrons_per_atom": 1.1, "centre_eV": null, "lower_mark_eV": null, "upper_mark_eV": -1.3}, "Pa 6d": {"electrons_per_atom": 2.9, "centre_eV": null, "lower_mark_eV": null, "upper_mark_eV": -1.2}, "Pa 5f": {"electrons_per_atom": 1.7, "centre_eV": -1.03, "lower_mark_eV": -2.2, "upper_mark_eV": -0.4}, "Te 5s": {"electrons_per_atom": 1.7, "centre_eV": -10.29, "lower_mark_eV": -11.0, "upper_mark_eV": -9.2}, "Te 5p": {"electrons_per_atom": 4.6, "centre_eV": -1.76, "lower_mark_eV": -3.4, "upper_mark_eV": -0.8}}, "shares_within_0.3_eV_of_the_valence_band_top_percent": {"Te 5p": 46, "Pa 5f": 31, "Tl 6s": 16, "Tl 6p": 2, "Pa 6d": 2, "Te 5s": 1, "Sr 4d": 1, "the rest": 1}, "shares_within_0.3_eV_of_the_conduction_band_bottom_percent": {"Pa 5f": 92, "Te 5p": 3, "Tl 6p": 2, "Sr 4d": 2, "the rest": 1}, "shares_of_the_highest_filled_state_percent": {"Pa 5f": 42, "Te 5p": 40, "Tl 6s": 16, "Te 5s": 1}, "shares_of_the_lowest_empty_state_percent": {"Pa 5f": 96, "Sr 4d": 3, "Tl 6p": 1}}, "structure": {"cell": {"a": 8.018, "b": 13.79, "c": 8.397, "beta": 108.25}, "sites": [["Tl", "2a", 0, 0, 0], ["Tl", "4g", 0, 0.3286, 0], ["Sr", "4h", 0, 0.1652, 0.5], ["Pa", "2d", 0, 0.5, 0.5], ["Te", "4i", 0.2724, 0, 0.7301], ["Te", "8j", 0.2264, 0.3472, 0.7214]], "relaxed_in": "r²SCAN+rVV10", "starting_structure": "a calculated one from the Alexandria database"}, "ground_state": {"method": "r²SCAN+rVV10", "program": "our DFT code", "energy_above_hull_meV_per_atom": 0, "magnetic_order": "none"}, "notes_on_the_results": {"notes": ["Part of Tl 6p lies far down, among the s bands, which pull its lower mark down to −10.4 eV, and can pull its centre too, which comes out at −3.54 eV, so neither is given as a value.", "Part of Pa 6d lies far down, among the s bands, which pull its lower mark down to −10.3 eV, and can pull its centre too, which comes out at −3.15 eV, so neither is given as a value.", "Energies are from the valence-band top, and states are counted down to −12 eV, or −17 for Tl 6s, Tl 6p, Pa 6d, Te 5s and Te 5p. A shell may have gaps between its marks, so its centre is a mean and needn't be a level. Weight in a distant band can pull a mark far out, and the centre too."]}, "run_times": {"this_property": ["Our DFT code, r²SCAN+rVV10 single point with density of states, 2 runs (12 atoms, 100 k-points, 567-point k-mesh for the density of states): 1.8 to 1.9 min each on 16 vCPUs (Intel Xeon).", "Of these, the runs added for the analysis of the shells (methods run: r²SCAN+rVV10) used 31 vCPU-minutes.", "Of these, the runs added for the analysis of the band edges (methods run: r²SCAN+rVV10) used 29 vCPU-minutes.", "A calculation may also rest on runs that weren't added for it."]}}